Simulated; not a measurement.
{"formula": "Y3Fe5O12", "space_group": "Ia-3d", "property": "the paramagnet's gap, local moments and mass enhancement, from its d electrons' repulsion", "method": {"name": "DFT+DMFT, starting from the crystal as relaxed in r²SCAN+U (U = 2.5 eV on Fe)", "program": "w2dynamics 1.1.5; Quantum ESPRESSO 7.5; TRIQS 4.0.2", "settings": {"double_counting": "following", "kelvin": 600, "anion_u": true}, "run_in": "PBEsol+DMFT at 600 K", "by_quantity": ["band gap: PBEsol+DMFT at 600 K, paramagnetic"], "in_general": "Dynamical mean-field theory solves open d shells' density–density repulsion by quantum Monte Carlo, without magnetic order, spin–orbit coupling or correlations between atoms. It starts from DFT, with a fixed U lowering anions' p levels. U is from linear response (±0.5 eV), and J 70% of the atom's. Gaps are mostly within 1 eV of measurement (Fe₂O₃'s is nearly doubled), γ within about threefold. Some Mott insulators stay metallic. Its bands are r²SCAN's, or PBEsol's if that loop fails, lets a d count run away or loses a high spin. In our tests its gaps on r²SCAN's and PBEsol's bands differed by up to about 0.8 eV, either way. On r²SCAN's its γ was lower in 9 of 10 metals, typically by 15%, and so further below measurement in 8. On r²SCAN's bands over a third of the high-spin oxides of Mn, Fe and Co didn't settle, and so got no values. On PBEsol's, the fluoride MnF₂'s gap is 2 to 4 eV too narrow. Quantum ESPRESSO gives the bands and U. TRIQS gives the orbitals and lattice sums, and w2dynamics the Monte Carlo, which TRIQS repeats. Our own scripts run the loop, fit the self-energy, and derive gaps, masses and γ.", "caveats": ["A broad band may give none, though it holds many states. The gap is found from a self-energy that is continued from imaginary frequencies, so gaps that differ by under about 0.4 eV may differ only by noise.", "Hund's coupling, the double counting and the use of a U on anions were chosen here to suit measured gaps, masses and heat capacities, perhaps including this crystal's."]}, "caution": "Some of these results are doubtful; see the notes after them.", "structure": {"cell": {"a": 12.394}, "sites": [["Y", "24c", 0.125, 0, 0.25], ["Fe", "16a", 0, 0, 0], ["Fe", "24d", 0.375, 0, 0.25], ["O", "96h", 0.0268, 0.0568, 0.6507]], "relaxed_in": "r²SCAN+U (U = 2.5 eV on Fe)", "starting_structure": "a measured one from the Crystallography Open Database"}, "values": {"paramagnet's_state_by_DMFT_(insulator_semimetal_bad_metal_damped_metal_or_Fermi_liquid)": "insulator", "paramagnet's_gap_by_DMFT_in_eV": 3.4, "magnetic_ions'_share_of_the_states_at_the_poorer_edge_of_the_gap_by_DMFT_taken_as_0_if_there_is_no_gap_or_a_wide_band_sets_it_in_%": 48, "mass_enhancement_by_DMFT": null, "electronic_heat_capacity_coefficient_γ_by_DMFT_per_formula_unit_in_mJ/(mol_K²)": null, "paramagnet's_largest_lasting_local_moment_along_one_axis_by_DMFT_in_μB": 4.7, "largest_instantaneous_local_moment_along_one_axis_by_DMFT_in_μB": 4.74}, "notes_on_the_results": {"notes": ["DFT+DMFT of the paramagnet at 600 K, by w2dynamics and TRIQS on Quantum ESPRESSO's PBEsol bands without spin. The p levels are lowered by a fixed U, from linear response in other compounds: 8 eV on O. The d shells have U from linear response and J at 70% of the free atom's: 7.3 and 0.82 eV for Fe1; 7.4 and 0.82 eV for Fe2. r²SCAN's bands were tried first, but the loop didn't settle in two runs.", "The paramagnet is an insulator, with a gap of 3.4 eV, where the bands have none. In their nearest 0.5 eV, the main bodies of states are 34% Fe1 d and 13% Fe2 d on the filled side and 4% Fe1 d and 83% Fe2 d on the empty one. They begin 0.3 eV further apart than the gap's edges, so the few states that set it may be of another kind.", "Fe1's d shell holds 5.26 electrons with its share of the bonds (6.19 in the bands), and that number fluctuates by ±0.49. Electrons in each orbital, lowest level first: t₂g 1.03; t₂g 1.02 × 2; eg 1.09 × 2.", "Fe1's moment is 4.74 μB at any instant, as a root mean square along one axis, and 4.72 μB of that lasts rather than being screened. Its d states peak at about −4.3, −1.9, +2.7 and +3.3 eV from the middle of the gap.", "Fe2's d shell holds 5.32 electrons with its share of the bonds (6.15 in the bands), and that number fluctuates by ±0.54. Electrons in each orbital, lowest level first (x lies along a, and z at right angles to a and b): e 1.04; e 1.04; t₂ 1.06; t₂ (dxz and dxy) 1.09 × 2.", "Fe2's moment is 4.67 μB at any instant, as a root mean square along one axis, and 4.63 μB of that lasts rather than being screened. Its d states peak at about −2.7 and +2.4 eV from the middle of the gap. Peaks that lie over 1 eV away are rough, and may merge. A broad band may give none, though it holds many states. The gap is found from a self-energy that is continued from imaginary frequencies, so gaps that differ by under about 0.4 eV may differ only by noise."], "on_the_method": {"caveats": ["In their nearest 0.5 eV, the main bodies of states are 34% Fe1 d and 13% Fe2 d on the filled side and 4% Fe1 d and 83% Fe2 d on the empty one. They begin 0.3 eV further apart than the gap's edges, so the few states that set it may be of another kind."]}}, "run_times": {"this_calculation": ["Quantum ESPRESSO, DFPT@PBEsol linear-response Hubbard U with its ground state (80 atoms, 2 perturbed atoms, coarse k- and q-meshes): 4.9 h on 16 vCPUs (AMD EPYC)."]}}